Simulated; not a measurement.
{"formula": "NaBeVO4", "space_group": "I-4", "property": "orbital make-up of the electronic states", "method": {"name": "r²SCAN, with Löwdin's projections of the states", "program": "our DFT code", "known_error": "In our tests on 61 crystals, our DFT code and VASP agreed within 0.05 eV on a centre and 1 point on a share nine times in ten, but another choice of orbitals often changes a share by 10 to 60% of itself, and typically moves a centre by 0.1 eV, or by 0.3 for an early metal's d and 0.7 for a metal's p."}, "notes": ["Our DFT code projects the states on free atoms' orbitals, made orthogonal by Löwdin's method, and our own script averages over energy, so counts and shares are approximate.", "A shell's centre is the mean energy of the middle 80% of its filled states, over all its element's atoms, and its marks are the means around their 10% and 90% points. Its count includes its share of the bonds, so a formally empty shell has one too.", "What a shell has below the lowest energy that is counted, as in the 2s bands of N, O and F, is left out, so its count can be short.", "Energies are from the valence-band top, and states are counted down to −12 eV. A shell may have gaps between its marks, so its centre is a mean and needn't be a level. Weight in a distant band can pull a mark far out, and the centre too.", "The shares of the highest filled and the lowest empty state are means over any states that are degenerate with them. Those within 0.3 eV can differ, since a flatter band nearby can outweigh that state.", "The rest of the states lies in shells that aren't named, such as most elements' outer s, or in no orbital, as between the atoms. Most metals' empty p shells aren't projected on, so their neighbours' counts and shares take in part of that weight.", "The remaining notes are on the crystal's structure and ground state.", "In a chromate or an alkali metal's vanadate, the gap in r²SCAN can be too wide, as four were by 15 to 23% in our tests."], "structure": {"cell": {"a": 4.905, "c": 7.45}, "sites": [["Na", "2a", 0, 0, 0], ["Be", "2c", 0, 0.5, 0.25], ["V", "2b", 0, 0, 0.5], ["O", "8g", 0.1291, 0.2585, 0.3719]], "relaxed_in": "r²SCAN", "starting_structure": "a calculated one from the Alexandria database"}, "values": {"filled_shells": {"V 3d": {"electrons_per_atom": 2.9, "centre_eV": -2.86, "lower_mark_eV": -4.1, "upper_mark_eV": -1.5}, "O 2p": {"electrons_per_atom": 4.9, "centre_eV": -1.84, "lower_mark_eV": -3.8, "upper_mark_eV": -0.2}}, "shares_within_0.3_eV_of_the_valence_band_top_percent": {"O 2p": 97, "V 3d": 1, "the rest": 2}, "shares_within_0.3_eV_of_the_conduction_band_bottom_percent": {"V 3d": 71, "O 2p": 23, "the rest": 6}, "shares_of_the_highest_filled_state_percent": {"O 2p": 99, "the rest": 1}, "shares_of_the_lowest_empty_state_percent": {"V 3d": 72, "O 2p": 19, "the rest": 10}}, "ground_state": {"method": "r²SCAN", "program": "our DFT code", "energy_above_hull_meV_per_atom": 15, "magnetic_order": "none"}, "run_times": {"this_property": ["Our DFT code, r²SCAN single point with density of states (7 atoms, 7×7×7 k-mesh, 15×15×15 k-mesh for the density of states): 21 s on 16 vCPUs (Intel Xeon)."]}}